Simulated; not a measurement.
{"material": "amorphous SiO₂/largely crystalline HfO₂ with an oxide layer of 50% Dy and 50% Nb", "family": "dipole layers between amorphous silica and largely crystalline hafnia", "design": {"dopant": "Dy", "codopant": "Nb", "share": 50}, "added_cations_1e14_per_cm2": {"Dy": 3.63, "Nb": 3.63}, "method": "Learned potentials made this structure. NEP89 quenched the two films, and PET-MAD relaxed them, and then, with every mass set to 25 u, melted the middle of the stack at 5000 K, held it at 3200 K for 4.5 ps, cooled it to 1400 K in 9 ps and then to 100 K, and relaxed it. r²SCAN in our DFT code at 500 eV (PAW, Γ point, dipole correction) then relaxed it for up to 12 steps, towards 0.12 eV/Å. Atoms tagged 0 stayed where the potentials put them, and those tagged 2 moved as one body. The undoped stacks' and crystalline oxides' values were calculated beforehand in our DFT code, with the same PAW files. A threshold shift is the vacuum step of a blank, which is the same stack with a layer of HfO₂, less this stack's. The learned potential is poor for open 4f shells, so it melted Y in place of Dy, and only the DFT relaxation tells the two apart. There Dy is trivalent, with its 4f electrons held in the core, so their levels are left out of the gap.", "check_against_measurements": "This method missed its check: for six elements, differences between mean shifts were 0.32 V off, where 0.25 was allowed and predicting no change gives 0.44. That supports a large change's direction, and not its size. The other quantities are unchecked. Measured with Dy alone, in other stacks: about −0.25 V from a 1 nm cap, of which an unknown share reached the interface (Van Elshocht et al., Journal of Vacuum Science and Technology B 27, 209, 2009). No measured shift was compared for Nb.", "limits": "There is no silicon channel, gate metal or fixed charge, and the layer was put at the interface by hand. The potentials have no explicit long-range electrostatics. PET-MAD's energies favour large dipoles more than r²SCAN's do, so it probably exaggerates differences between layers. The slab's free faces can set its gap. The melt's height is fixed by an assumed volume for each oxide, which the added thickness mostly repeats.", "note": "This is one small glass. Its step scatters from glass to glass by 0.6 to 1.2 V, depending on the layer, so only the mean of many is a prediction. A state's shares are as our DFT code divides it among the atoms, and another division would give other shares.", "caution": "Some of these results are doubtful; see the notes after them.", "zero_of_the_shifts": "The blank only adds HfO₂ to HfO₂, which should shift nothing, yet its vacuum step lies 0.26 ± 0.05 V from that of the stack with no layer, for an unknown cause. So the zero of these shifts is unsure by about that much, and those from the blank were mostly more negative than the measured ones.", "threshold_shift_of_all_cells_V": {"mean": -0.308, "standard_error": 0.074, "cells": 126, "mean_from_the_stack_with_no_layer": -0.041}, "r2SCAN": {"vacuum_step_hafnia_less_silica_eV": -2.772, "slab_gap_eV": 2.605, "highest_filled_state_shares": {"O": 0.95, "Si": 0.02, "Hf": 0.0, "Nb": 0.0, "Dy": 0.02}, "lowest_empty_state_shares": {"O": 0.32, "Si": 0.01, "Hf": 0.07, "Nb": 0.59, "Dy": 0.01}, "threshold_shift_V": 1.18, "largest_force_left_eV_per_angstrom": 0.113, "dopants": {"Dy": {"effective_coordination_number": 4.52, "oxygen_bond_angstrom": 2.2, "share_of_its_oxygens_on_Si": 0.42, "share_of_its_oxygens_on_Hf": 0.37}, "Nb": {"effective_coordination_number": 4.49, "oxygen_bond_angstrom": 1.907, "share_of_its_oxygens_on_Si": 0.22, "share_of_its_oxygens_on_Hf": 0.56}}, "Si_O_Si_bridges": 44, "oxygens_on_one_Si": 9, "O_O_bonds": 0}, "structure_from_the_learned_potentials": {"cell_angstrom": [10.5, 10.5, 29.0], "elements": "O O O Si O Si O Si O O O Si Si O Si O Si O O Si O O O Si Si O O O Si Si O Si O Si O Si O Si O Si O O Si O Si O O O O Si O O O O O O O O O O Si O Si O Si O O O O O Si O O O O O Hf O Hf Hf Hf Hf O O O O Hf O O Hf O O Hf O O Hf O O Hf O O O Hf O O O O Hf O Hf Hf O O O Hf O Hf O Hf O Hf O O Hf O O O O O O O O O O Hf Hf O Hf O Hf O O Hf O O O Nb O O Dy O O O O Dy O Nb O O O Dy Nb Dy Nb O O O O", "tags": "000101100101110000010110110111000110101010011011010010101100001101010001111121112211212122222212221121112121221222111212111222212112112122122112111111111111111111111111", "positions_angstrom": [[5.747, 2.725, 7.431], [1.735, 3.892, 5.462], [0.318, 4.396, 7.609], [6.211, 3.054, 8.938], [6.294, 5.914, 7.291], [3.58, 4.004, 10.54], [10.424, 4.426, 10.179], [0.259, 4.372, 5.982], [9.318, 0.576, 5.201], [8.389, 5.258, 11.672], [5.131, 6.697, 5.195], [9.178, 0.454, 11.236], [1.043, 4.751, 9.027], [10.229, 3.99, 12.908], [8.843, 1.992, 5.861], [10.344, 5.91, 5.578], [7.461, 5.685, 8.393], [9.013, 8.357, 5.841], [1.593, 8.544, 7.565], [5.428, 7.183, 13.502], [6.5, 4.325, 5.24], [3.446, 5.475, 11.171], [0.151, 1.985, 14.577], [5.953, 2.95, 5.842], [1.673, 7.906, 9.076], [6.383, 6.91, 12.224], [3.918, 0.04, 8.428], [8.768, 7.806, 11.508], [10.362, 8.114, 11.639], [4.34, 8.992, 8.782], [9.634, 3.344, 5.371], [9.035, 6.769, 6.043], [1.346, 0.962, 8.233], [9.983, 4.987, 11.627], [5.218, 0.43, 11.576], [6.416, 5.857, 5.662], [0.608, 8.408, 10.198], [2.049, 9.017, 6.082], [6.54, 1.6, 9.573], [10.226, 0.905, 8.264], [7.196, 6.54, 9.734], [4.352, 7.884, 7.534], [3.193, 3.701, 6.191], [1.46, 6.32, 8.937], [7.646, 6.657, 11.284], [0.735, 9.336, 5.225], [3.134, 8.346, 9.702], [3.434, 2.891, 11.692], [9.304, 1.963, 7.43], [6.244, 0.192, 10.395], [8.743, 6.346, 7.615], [9.842, 10.011, 7.537], [0.334, 6.372, 11.808], [4.4, 3.028, 5.278], [7.728, 10.332, 10.968], [3.531, 5.275, 6.672], [5.028, 3.803, 9.75], [2.358, 3.906, 9.419], [7.236, 1.981, 5.526], [2.794, 10.474, 6.19], [9.833, 9.723, 5.937], [7.792, 6.409, 5.087], [9.571, 2.626, 13.528], [4.154, 8.072, 13.142], [3.943, 6.858, 6.298], [9.826, 0.928, 9.832], [7.516, 4.09, 8.71], [10.097, 9.841, 12.034], [2.828, 7.73, 5.484], [3.059, 2.506, 7.313], [2.815, 0.906, 7.542], [5.754, 9.346, 9.515], [2.312, 7.903, 20.321], [0.719, 2.951, 18.443], [9.467, 7.368, 16.302], [7.224, 4.97, 16.599], [0.529, 5.63, 23.482], [1.466, 5.99, 18.389], [0.459, 7.259, 19.662], [0.306, 1.43, 19.691], [2.28, 8.294, 22.378], [7.528, 5.63, 23.482], [9.579, 5.812, 19.261], [3.906, 2.971, 14.844], [7.529, 6.883, 21.899], [5.824, 8.346, 20.277], [9.278, 8.294, 22.38], [6.248, 0.538, 19.622], [7.526, 4.159, 22.094], [5.775, 3.043, 22.384], [0.527, 9.409, 22.095], [9.276, 4.482, 23.91], [7.529, 0.378, 23.488], [7.526, 1.632, 21.907], [9.021, 8.085, 20.258], [0.528, 0.377, 23.489], [5.782, 9.731, 23.91], [2.278, 4.48, 23.912], [4.122, 1.545, 19.71], [2.202, 0.452, 19.473], [7.531, 9.411, 22.091], [4.549, 5.395, 16.629], [7.598, 2.132, 19.668], [8.979, 0.396, 19.752], [5.773, 1.675, 23.861], [9.846, 3.998, 16.288], [2.276, 6.923, 23.85], [9.782, 9.341, 16.814], [5.778, 6.925, 23.852], [4.027, 5.63, 23.48], [7.509, 9.485, 19.628], [4.024, 4.157, 22.092], [9.276, 9.729, 23.913], [9.279, 1.673, 23.861], [0.81, 2.331, 16.467], [6.448, 6.487, 18.624], [2.347, 9.939, 17.673], [2.275, 1.67, 23.863], [5.59, 4.46, 18.163], [5.775, 4.484, 23.906], [4.125, 7.384, 19.58], [4.056, 5.389, 19.268], [0.252, 0.62, 17.561], [2.276, 3.04, 22.387], [0.528, 6.882, 21.897], [4.028, 6.883, 21.897], [2.28, 9.728, 23.908], [4.651, 5.678, 13.846], [9.28, 6.923, 23.854], [7.906, 9.101, 17.704], [4.293, 0.451, 17.899], [0.528, 1.63, 21.905], [0.622, 8.7, 18.297], [1.33, 9.252, 15.801], [9.276, 3.042, 22.386], [2.362, 4.188, 18.696], [4.025, 1.631, 21.905], [5.781, 8.294, 22.378], [8.321, 2.102, 17.665], [4.03, 0.377, 23.488], [4.032, 9.41, 22.094], [9.375, 2.834, 20.35], [7.838, 5.946, 19.975], [0.528, 4.157, 22.095], [3.568, 8.381, 18.001], [2.455, 2.917, 20.297], [8.042, 3.332, 16.295], [2.069, 5.813, 14.671], [2.5, 1.212, 16.379], [2.61, 6.705, 12.596], [5.024, 0.584, 15.024], [8.205, 2.876, 14.453], [5.634, 2.887, 20.233], [7.361, 4.172, 19.181], [3.988, 1.331, 12.962], [3.975, 3.006, 18.203], [0.722, 9.854, 14.056], [6.003, 2.786, 16.805], [9.16, 1.691, 12.29], [2.068, 4.036, 16.584], [0.558, 5.854, 16.336], [3.626, 4.804, 15.168], [7.249, 7.191, 16.563], [4.49, 1.613, 16.34], [6.283, 7.561, 14.796], [9.527, 10.054, 14.976], [0.882, 8.223, 13.062], [2.069, 0.378, 13.458]]}, "structure_after_r2SCAN": {"cell_angstrom": [10.5, 10.5, 29.0], "elements": "O O O Si O Si O Si O O O Si Si O Si O Si O O Si O O O Si Si O O O Si Si O Si O Si O Si O Si O Si O O Si O Si O O O O Si O O O O O O O O O O Si O Si O Si O O O O O Si O O O O O Hf O Hf Hf Hf Hf O O O O Hf O O Hf O O Hf O O Hf O O Hf O O O Hf O O O O Hf O Hf Hf O O O Hf O Hf O Hf O Hf O O Hf O O O O O O O O O O Hf Hf O Hf O Hf O O Hf O O O Nb O O Dy O O O O Dy O Nb O O O Dy Nb Dy Nb O O O O", "tags": "000101100101110000010110110111000110101010011011010010101100001101010001111121112211212122222212221121112121221222111212111222212112112122122112111111111111111111111111", "positions_angstrom": [[5.747, 2.725, 7.431], [1.735, 3.892, 5.462], [0.318, 4.396, 7.609], [6.225, 3.066, 8.918], [6.294, 5.914, 7.291], [3.607, 4.114, 10.477], [10.384, 4.544, 10.131], [0.259, 4.372, 5.982], [9.318, 0.576, 5.201], [8.422, 5.446, 11.724], [5.131, 6.697, 5.195], [9.137, 0.52, 11.192], [1.038, 4.799, 9.001], [10.318, 4.101, 12.792], [8.843, 1.992, 5.861], [10.344, 5.91, 5.578], [7.461, 5.685, 8.393], [9.013, 8.357, 5.841], [1.593, 8.544, 7.565], [5.506, 7.568, 13.349], [6.5, 4.325, 5.24], [3.548, 5.612, 11.036], [0.253, 2.084, 14.37], [5.953, 2.95, 5.842], [1.729, 7.934, 9.057], [6.478, 7.271, 12.102], [3.918, 0.04, 8.428], [8.855, 7.93, 11.285], [10.422, 8.217, 11.575], [4.382, 9.002, 8.754], [9.634, 3.344, 5.371], [9.035, 6.769, 6.043], [1.346, 0.962, 8.233], [10.009, 5.137, 11.575], [5.146, 0.468, 11.393], [6.416, 5.857, 5.662], [0.738, 8.528, 10.19], [2.049, 9.017, 6.082], [6.609, 1.618, 9.525], [10.226, 0.905, 8.264], [7.174, 6.557, 9.707], [4.352, 7.884, 7.534], [3.193, 3.701, 6.191], [1.463, 6.363, 8.933], [7.698, 6.814, 11.2], [0.735, 9.336, 5.225], [3.201, 8.333, 9.711], [3.456, 3.065, 11.676], [9.304, 1.963, 7.43], [6.256, 0.215, 10.303], [8.743, 6.346, 7.615], [9.842, 10.011, 7.537], [0.384, 6.5, 11.759], [4.4, 3.028, 5.278], [7.692, 10.374, 10.996], [3.531, 5.275, 6.672], [5.04, 3.819, 9.709], [2.349, 3.962, 9.408], [7.236, 1.981, 5.526], [2.794, 10.474, 6.19], [9.833, 9.723, 5.937], [7.792, 6.409, 5.087], [9.644, 2.745, 13.371], [4.223, 8.428, 12.964], [3.943, 6.858, 6.298], [9.802, 0.961, 9.807], [7.516, 4.09, 8.71], [10.094, 9.936, 11.973], [2.828, 7.73, 5.484], [3.059, 2.506, 7.313], [2.815, 0.906, 7.542], [5.825, 9.359, 9.42], [2.574, 8.184, 19.988], [0.948, 3.253, 18.127], [9.658, 7.661, 16.065], [7.392, 5.283, 16.271], [0.788, 5.932, 23.141], [1.679, 6.279, 18.05], [0.711, 7.554, 19.33], [0.557, 1.728, 19.358], [2.54, 8.597, 22.036], [7.787, 5.933, 23.141], [9.782, 6.147, 18.869], [4.157, 3.229, 14.598], [7.789, 7.186, 21.557], [6.068, 8.654, 19.951], [9.538, 8.596, 22.039], [6.475, 0.864, 19.333], [7.786, 4.462, 21.753], [6.035, 3.346, 22.043], [0.787, 9.712, 21.753], [9.536, 4.785, 23.568], [7.789, 0.681, 23.147], [7.786, 1.935, 21.565], [9.279, 8.39, 19.938], [0.788, 0.68, 23.147], [6.042, 10.034, 23.568], [2.538, 4.783, 23.57], [4.356, 1.842, 19.377], [2.454, 0.758, 19.158], [7.79, 9.714, 21.75], [4.689, 5.621, 16.352], [7.852, 2.443, 19.324], [9.226, 0.695, 19.446], [6.033, 1.978, 23.519], [10.063, 4.274, 15.97], [2.536, 7.226, 23.508], [9.953, 9.631, 16.597], [6.038, 7.228, 23.51], [4.286, 5.933, 23.139], [7.739, 9.812, 19.353], [4.284, 4.46, 21.75], [9.536, 10.032, 23.571], [9.539, 1.976, 23.519], [1.026, 2.589, 16.175], [6.608, 6.756, 18.345], [2.572, 10.217, 17.355], [2.535, 1.973, 23.521], [5.793, 4.736, 17.875], [6.035, 4.787, 23.565], [4.388, 7.662, 19.23], [4.255, 5.667, 18.969], [0.498, 0.912, 17.296], [2.536, 3.343, 22.046], [0.787, 7.185, 21.555], [4.288, 7.186, 21.555], [2.54, 10.031, 23.566], [4.807, 6.03, 13.622], [9.54, 7.226, 23.513], [8.082, 9.375, 17.455], [4.538, 0.719, 17.604], [0.787, 1.933, 21.564], [0.873, 9.013, 18.032], [1.469, 9.55, 15.555], [9.536, 3.345, 22.044], [2.586, 4.483, 18.341], [4.285, 1.934, 21.563], [6.04, 8.597, 22.036], [8.611, 2.358, 17.379], [4.29, 0.68, 23.146], [4.292, 9.713, 21.752], [9.623, 3.149, 20.018], [8.074, 6.228, 19.638], [0.788, 4.46, 21.753], [3.807, 8.654, 17.666], [2.689, 3.234, 19.968], [8.252, 3.638, 16.067], [2.231, 6.068, 14.355], [2.735, 1.488, 16.075], [2.749, 7.03, 12.299], [5.269, 0.825, 14.767], [8.299, 3.057, 14.28], [5.874, 3.24, 19.874], [7.637, 4.468, 18.796], [4.042, 1.439, 12.82], [4.177, 3.272, 17.872], [0.76, 10.092, 13.828], [6.268, 3.035, 16.599], [9.157, 1.798, 12.185], [2.26, 4.304, 16.253], [0.741, 6.141, 16.005], [3.792, 5.062, 14.86], [7.44, 7.498, 16.296], [4.752, 1.889, 16.061], [6.337, 7.976, 14.642], [9.585, 10.293, 14.799], [0.926, 8.372, 12.987], [2.088, 0.566, 13.136]]}, "notes_on_the_results": {"known_limit": "Where our DFT code holds a lanthanide's 4f shell in the core, it uses pslibrary's PAW files with an added f projector. That projector was set by agreement with VASP, so a repeat in VASP isn't wholly independent. "}, "run_times": ["melt and quench of 2 cells with the learned potential PET-MAD, 64 runs (168 atoms): 1,987 to 5,715 s each on 4 vCPUs (AMD EPYC, Intel Xeon).", "r²SCAN relaxation in our DFT code, 127 runs (168 atoms): 121 to 622 s each on 16 vCPUs (AMD EPYC, Intel Xeon).", "HSE06 single point in our DFT code, 4 runs (168 atoms): 424 to 1,151 s each on 16 vCPUs (AMD EPYC, Intel Xeon)."]}